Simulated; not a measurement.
{"formula": "SnF4", "space_group": "Ccce", "property": "electric field gradients and quadrupole couplings", "method": {"name": "r²SCAN+rVV10", "program": "dft", "known_error": "In our tests on 74 crystals, 83 quadrupole couplings of various elements lay typically 10% from the measured ones, and within 25% four times in five, though small ones can be far off."}, "notes": ["The gradients are for atoms at rest. Vzz is the tensor's principal value of largest size.", "Spin–orbit coupling is left out, which can move the gradients at and beside Sn. In our tests it moved some heavy elements' by next to nothing, and Bi's in Bi₂Se₃ by over half.", "The remaining notes are on the crystal's structure and ground state.", "The gap of a halide in r²SCAN+rVV10 is typically 25 to 35% too narrow, by our tests."], "values": {"sites": {"Sn": {"Vzz_1e21_V_per_m2": 7.34, "asymmetry": 0.39}, "F": {"Vzz_1e21_V_per_m2": 12.2, "asymmetry": 0.75, "Vzz_axis": "at 32° to its shortest bond (to Sn)"}}}, "structure": {"origin_choice": 2, "cell": {"a": 4.89, "b": 9.775, "c": 4.853}, "sites": [["Sn", "4a", 0, 0.25, 0.25], ["F", "16i", 0.183, 0.1378, 0.5613]], "relaxed_in": "r²SCAN+rVV10", "starting_structure": "a calculated one from the Open Quantum Materials Database"}, "ground_state": {"method": "r²SCAN+rVV10", "program": "dft", "energy_above_hull_meV_per_atom": 54, "magnetic_order": "none"}, "notes_on_the_results": {"notes": ["By Löwdin's projections, F's p orbital along the axis of Vzz holds 1.75 electrons, and the two across it 1.92 each on average. These counts move charge from anions to cations, so they compare only between sites with like neighbours, and to about 0.03 electron. In our tests an imbalance of under 0.2 electron followed the gradient poorly.", "The remaining notes are on the crystal's structure and ground state.", "The crystal's relaxation began in space group P2/c with 10 atoms in the primitive cell, and ended within 0.03 Å of the higher symmetry of space group Ccce.", "The crystal lies 54 meV per atom above another structure of this formula, a measured one (COD 1528582) in space group I4/mmm."]}, "run_times": {"this_property": ["r²SCAN+rVV10 single point with electric field gradients (10 atoms, 336 k-points): 8 s on 4 vCPUs (AMD EPYC).", "r²SCAN+rVV10 single point (10 atoms, 336 k-points): 28 s on 4 vCPUs (Intel Xeon).", "Together these used 2.4 vCPU-minutes."]}}